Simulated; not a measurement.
{"formula": "C14H12CdO8S", "space_group": "P2/c", "property": "electric field gradients and quadrupole couplings", "method": {"name": "r²SCAN+rVV10", "program": "dft", "known_error": "In our tests on 74 crystals, 83 quadrupole couplings of various elements lay typically 10% from the measured ones, and within 25% four times in five, though small ones can be far off."}, "notes": ["The gradients are for atoms at rest. Vzz is the tensor's principal value of largest size. A coupling is the size of eQVzz/h, for the isotope's tabulated quadrupole moment Q (Stone, IAEA, INDC(NDS)-0833, 2021). A site's number counts its element's sites in the structure's order.", "Our tests had no ²H. Where water or a CH₃, NH₃ or NH₄ group turns, a measured coupling is an average, and can be far smaller.", "The remaining notes are on the crystal's structure and ground state.", "The gap in r²SCAN+rVV10 is typically 20 to 30% too narrow, by our tests."], "caution": "Some of these results are doubtful; see the notes after them.", "values": {"sites": {"Cd": {"Vzz_1e21_V_per_m2": 10.6, "asymmetry": 0.06}, "H1": {"Vzz_1e21_V_per_m2": 3.02, "asymmetry": 0.16, "isotope": "2H", "quadrupole_coupling_size_MHz": 0.208, "highest_NQR_line_MHz": 0.165}, "H2": {"Vzz_1e21_V_per_m2": 3.34, "asymmetry": 0.16, "isotope": "2H", "quadrupole_coupling_size_MHz": 0.231, "highest_NQR_line_MHz": 0.183}, "H3": {"Vzz_1e21_V_per_m2": 2.85, "asymmetry": 0.04, "isotope": "2H", "quadrupole_coupling_size_MHz": 0.197, "highest_NQR_line_MHz": 0.15}, "H4": {"Vzz_1e21_V_per_m2": 2.83, "asymmetry": 0.05, "isotope": "2H", "quadrupole_coupling_size_MHz": 0.195, "highest_NQR_line_MHz": 0.149}, "H5": {"Vzz_1e21_V_per_m2": 2.85, "asymmetry": 0.04, "isotope": "2H", "quadrupole_coupling_size_MHz": 0.197, "highest_NQR_line_MHz": 0.149}, "H6": {"Vzz_1e21_V_per_m2": 2.87, "asymmetry": 0.05, "isotope": "2H", "quadrupole_coupling_size_MHz": 0.198, "highest_NQR_line_MHz": 0.151}, "C1": {"Vzz_1e21_V_per_m2": 3.87, "asymmetry": 0.41}, "C2": {"Vzz_1e21_V_per_m2": 3.27, "asymmetry": 0.06}, "C3": {"Vzz_1e21_V_per_m2": 2.47, "asymmetry": 0.59}, "C4": {"Vzz_1e21_V_per_m2": 3.24, "asymmetry": 0.24}, "C5": {"Vzz_1e21_V_per_m2": 3.48, "asymmetry": 0.13}, "C6": {"Vzz_1e21_V_per_m2": -2.33, "asymmetry": 0.44}, "C7": {"Vzz_1e21_V_per_m2": 3.18, "asymmetry": 0.17}, "O1": {"Vzz_1e21_V_per_m2": -14.3, "asymmetry": 0.56, "Vzz_axis": "at 87° to the line to its nearest atom, an H", "isotope": "17O", "quadrupole_coupling_size_MHz": 8.87, "highest_NQR_line_MHz": 2.52}, "O2": {"Vzz_1e21_V_per_m2": -10.8, "asymmetry": 0.75, "Vzz_axis": "at 87° to its shortest bond (to C)", "isotope": "17O", "quadrupole_coupling_size_MHz": 6.69, "highest_NQR_line_MHz": 1.84}, "O3": {"Vzz_1e21_V_per_m2": -10.1, "asymmetry": 0.94, "Vzz_axis": "at 84° to its shortest bond (to C)", "isotope": "17O", "quadrupole_coupling_size_MHz": 6.26, "highest_NQR_line_MHz": 1.67}, "O4": {"Vzz_1e21_V_per_m2": 11.9, "asymmetry": 0.19, "Vzz_axis": "towards a neighbouring S", "isotope": "17O", "quadrupole_coupling_size_MHz": 7.37, "highest_NQR_line_MHz": 2.19}, "S": {"Vzz_1e21_V_per_m2": 0.79, "asymmetry": 0.83, "isotope": "33S", "quadrupole_coupling_size_MHz": 1.32, "highest_NQR_line_MHz": 0.731}}}, "structure": {"cell": {"a": 12.957, "b": 5.191, "c": 12.046, "beta": 116.84}, "sites": [["Cd", "2e", 0, 0.0338, 0.25], ["H", "4g", 0.0828, 0.2565, 0.5983], ["H", "4g", 0.1151, 0.4078, 0.7263], ["H", "4g", 0.1329, 0.3171, 0.1008], ["H", "4g", 0.2808, 0.0048, 0.2373], ["H", "4g", 0.3386, 0.48, 0.9123], ["H", "4g", 0.486, 0.1703, 0.0474], ["C", "4g", 0.1451, 0.3767, 0.423], ["C", "4g", 0.2115, 0.2888, 0.0917], ["C", "4g", 0.2287, 0.4241, 0.0013], ["C", "4g", 0.2933, 0.1118, 0.1671], ["C", "4g", 0.3264, 0.3768, 0.9835], ["C", "4g", 0.3913, 0.0716, 0.1499], ["C", "4g", 0.4086, 0.2015, 0.0587], ["O", "4g", 0.0863, 0.2446, 0.682], ["O", "4g", 0.0778, 0.2643, 0.4567], ["O", "4g", 0.1447, 0.3223, 0.3194], ["O", "4g", 0.4539, 0.2813, 0.8216], ["S", "2f", 0.5, 0.8574, 0.25]], "relaxed_in": "r²SCAN+rVV10", "starting_structure": "a measured one from the Crystallography Open Database"}, "ground_state": {"method": "r²SCAN+rVV10", "program": "dft", "energy_above_hull_meV_per_atom": 198, "magnetic_order": "none"}, "notes_on_the_results": {"notes": ["By Löwdin's projections, O1's p orbital along the axis of Vzz holds 1.97 electrons, and the two across it 1.60 each on average; O2's p orbital along the axis of Vzz holds 1.80 electrons, and the two across it 1.52 each on average; O4's p orbital along the axis of Vzz holds 1.45 electrons, and the two across it 1.76 each on average. These counts move charge from anions to cations, so they compare only between sites with like neighbours, and to about 0.03 electron. In our tests such counts followed large changes of a gradient, but not always those of about 10%.", "Where the asymmetry is near 1, Vzz's sign and axis say little.", "The remaining notes are on the crystal's structure and ground state.", "Its volume ends 6% smaller than in the measured structure from which it began. The calculation leaves out thermal and zero-point expansion."]}, "run_times": {"this_property": ["r²SCAN+rVV10 single point with electric field gradients (72 atoms, 63 k-points): 24 s on 16 vCPUs (AMD EPYC).", "r²SCAN+rVV10 single point (72 atoms, 63 k-points): 42 s on 16 vCPUs (AMD EPYC).", "Together these used 18 vCPU-minutes."]}}